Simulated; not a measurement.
{"formula": "C14H8Cl5O3PS", "space_group": "P-1", "property": "relaxed structure and formation energy", "method": {"name": "r²SCAN+rVV10", "program": "dft", "known_error": "On molecular and organic crystals with hydrogen in our tests, none with a Hubbard U, it put 14 formation energies 0.1 eV per atom below their measured enthalpies, and made volumes 5% too small, on average. Its competing phases and elements may have used any of our builds. Put on one zero, their energies agreed within 0.13 meV per atom in nine of ten, but about one magnetic run in fifty ended in another state."}, "notes": ["The hull is built from a list of measured and predicted phases of these elements, in the same method. Most of those were relaxed by a learned potential and then loosely by DFT, which in a few left the potential's cell as it was.", "The formation energy leaves out zero-point energy, which matters with so much hydrogen.", "The cohesive energy is relative to free atoms, and not to free molecules.", "An organic compound can lie far above the hull and still keep, since its bonds change only over high barriers.", "The groups are judged by their atoms' distances, and leave out bonds to metals.", "A label such as C1 counts that element's sites, in the structure's order.", "Our list of phases has no other structure of this formula, so none was compared.", "In a crystal of molecules, the gap in r²SCAN+rVV10 was typically 35 to 45% narrower than by G₀W₀ in our tests."], "values": {"formation_energy_eV_per_atom": -0.268, "energy_above_hull_meV_per_atom": 263, "cohesive_energy_eV_per_atom": 4.9, "band_gap_eV": 3.67, "gap_is_direct": false, "least_direct_gap_eV": 3.69, "density_g_per_cm3": 1.77, "volume_Å3_per_atom": 13.6, "magnetic_order": "none", "covalent_groups_of_non_metals_per_formula_unit": {"C14H8Cl5O3PS": 1}, "dimensions_of_bonding": 0, "is_polar": false, "nearest_neighbours_Å": {"C–H": 1.08, "C–C": 1.38, "C–O": 1.39, "P–O": 1.58, "C–Cl": 1.73, "P–S": 1.91}, "neighbours": {"C1, C4, C7, C8, C11, C12 and C14": "1 H at 1.08 Å and 2 C at 1.38 to 1.39 Å (C–C–C 119 to 120°)", "C2 and C9": "2 C at 1.38 to 1.39 Å and 1 O at 1.39 Å", "C3": "3 C (2 at 1.39 and 1 at 1.50 Å)", "C5 and C13": "2 C at 1.39 Å (121° apart) and 1 Cl at 1.73 Å", "C6": "1 H at 1.09 Å, 1 O at 1.44 Å and 2 C at 1.50 and 1.55 Å", "C10": "1 C at 1.55 Å and 3 Cl (1 at 1.77 and 2 at 1.78 Å)", "H1, H2, H3, H4, H5, H6, H7 and H8": "1 C at 1.08 to 1.09 Å", "P": "3 O (1 at 1.58, 1 at 1.59 and 1 at 1.60 Å) and 1 S at 1.91 Å", "O1, O2 and O3": "1 C at 1.39 to 1.44 Å and 1 P at 1.58 to 1.60 Å (C–O–P 120 to 126°)", "S": "1 P at 1.91 Å", "Cl1, Cl2, Cl3, Cl4 and Cl5": "1 C at 1.73 to 1.78 Å"}, "lowest_mixture_of_other_formulas": [{"formula": "C", "share_of_atoms": 0.437}, {"formula": "(H3O)Cl", "space_group": "R3m", "share_of_atoms": 0.394, "formation_energy_eV_per_atom": -0.969, "structure_is_from": "the Materials Project"}, {"formula": "PSCl3", "space_group": "P2_1/m", "share_of_atoms": 0.129, "formation_energy_eV_per_atom": -0.757, "structure_is_from": "Alexandria"}, {"formula": "H3PO4", "space_group": "P2_1/c", "share_of_atoms": 0.03, "formation_energy_eV_per_atom": -1.641, "structure_is_from": "the Materials Project"}, {"formula": "P2S7", "space_group": "P-1", "share_of_atoms": 0.007, "formation_energy_eV_per_atom": -0.174, "structure_is_from": "the Materials Project"}, {"formula": "C4H12PCl", "space_group": "P6_3mc", "share_of_atoms": 0.004, "formation_energy_eV_per_atom": -0.318, "structure_is_by_analogy": true}], "energy_above_that_mixture_meV_per_atom": 263}, "structure": {"cell": {"a": 9.259, "b": 10.436, "c": 10.402, "alpha": 100.77, "beta": 100.2, "gamma": 113.4}, "sites": [["C", "2i", 0.0233, 0.412, 0.3581], ["C", "2i", 0.0574, 0.1945, 0.3255], ["C", "2i", 0.0748, 0.8749, 0.7908], ["C", "2i", 0.1076, 0.3365, 0.4007], ["C", "2i", 0.1088, 0.6559, 0.7584], ["C", "2i", 0.1263, 0.0292, 0.8692], ["C", "2i", 0.1572, 0.7974, 0.8343], ["C", "2i", 0.1882, 0.6988, 0.2063], ["C", "2i", 0.2331, 0.8014, 0.3303], ["C", "2i", 0.2635, 0.1451, 0.8293], ["C", "2i", 0.2574, 0.6025, 0.1957], ["C", "2i", 0.3433, 0.8094, 0.4443], ["C", "2i", 0.3694, 0.611, 0.3091], ["C", "2i", 0.4125, 0.713, 0.4334], ["H", "2i", 0.0621, 0.5242, 0.413], ["H", "2i", 0.0997, 0.6936, 0.1194], ["H", "2i", 0.1769, 0.0458, 0.9774], ["H", "2i", 0.2126, 0.387, 0.4899], ["H", "2i", 0.2245, 0.5217, 0.0998], ["H", "2i", 0.2589, 0.8482, 0.9259], ["H", "2i", 0.3749, 0.89, 0.5402], ["H", "2i", 0.4988, 0.7172, 0.5212], ["P", "2i", 0.1735, 0.0103, 0.2625], ["O", "2i", 0.0106, 0.9363, 0.1394], ["O", "2i", 0.1434, 0.1211, 0.3702], ["O", "2i", 0.1618, 0.8963, 0.3463], ["S", "2i", 0.3676, 0.0881, 0.205], ["Cl", "2i", 0.2021, 0.1413, 0.6571], ["Cl", "2i", 0.214, 0.5607, 0.8097], ["Cl", "2i", 0.3188, 0.3199, 0.9393], ["Cl", "2i", 0.4364, 0.1081, 0.8536], ["Cl", "2i", 0.4543, 0.4896, 0.2963]], "relaxed_in": "r²SCAN+rVV10", "before_relaxation": {"source": "a measured one from the Crystallography Open Database", "space_group": "P-1", "cell": {"a": 9.402, "b": 10.606, "c": 10.658, "alpha": 100.69, "beta": 101.52, "gamma": 112.17}, "sites": [["C", "2i", 0.0213, 0.3976, 0.3577], ["C", "2i", 0.056, 0.1857, 0.3254], ["C", "2i", 0.076, 0.8812, 0.7886], ["C", "2i", 0.1052, 0.3248, 0.3986], ["C", "2i", 0.1106, 0.6669, 0.7546], ["C", "2i", 0.1253, 0.0308, 0.8669], ["C", "2i", 0.1589, 0.8041, 0.8286], ["C", "2i", 0.1879, 0.6978, 0.2068], ["C", "2i", 0.2303, 0.7973, 0.3266], ["C", "2i", 0.2578, 0.145, 0.8307], ["C", "2i", 0.2576, 0.6041, 0.198], ["C", "2i", 0.3377, 0.8018, 0.4368], ["C", "2i", 0.3659, 0.6099, 0.3081], ["C", "2i", 0.4067, 0.7088, 0.4275], ["H", "2i", 0.052, 0.491, 0.413], ["H", "2i", 0.109, 0.699, 0.137], ["H", "2i", 0.168, 0.046, 0.955], ["H", "2i", 0.184, 0.358, 0.469], ["H", "2i", 0.224, 0.538, 0.121], ["H", "2i", 0.247, 0.853, 0.909], ["H", "2i", 0.362, 0.864, 0.508], ["H", "2i", 0.487, 0.709, 0.506], ["P", "2i", 0.1703, 0.0043, 0.2633], ["O", "2i", 0.0107, 0.9354, 0.1415], ["O", "2i", 0.1418, 0.1116, 0.3689], ["O", "2i", 0.1585, 0.891, 0.3419], ["S", "2i", 0.3592, 0.0779, 0.2095], ["Cl", "2i", 0.201, 0.1362, 0.66], ["Cl", "2i", 0.2156, 0.5716, 0.8037], ["Cl", "2i", 0.3024, 0.315, 0.9302], ["Cl", "2i", 0.4325, 0.1158, 0.8641], ["Cl", "2i", 0.452, 0.4911, 0.2959]]}}, "measured": ["Measured at an unlisted temperature: a = 9.402 Å, b = 10.606 Å, c = 10.658 Å, α = 100.69°, β = 101.52° and γ = 112.17° (Krishnaiah et al., Acta Crystallographica E, 2007; COD 2212340). The relaxed volume is 5.8% smaller. In the measured cell, the relaxed fractional coordinates put every atom but H within 0.15 Å of its measured place, and every H within 0.37 Å. A measured place of H is often rough, above all where it was found with X-rays, which hardly see H and put it too near the atom that it is bonded to."], "notes_on_the_results": {"notes": ["DFT reaches this structure both by itself and after a learned potential has taken the relaxation's first steps. No distortion of lower symmetry was looked for, except any that an order of spins or orbitals brings, so the crystal may be unstable against one.", "Its volume ends 6% smaller than in the measured structure from which it began. The calculation leaves out thermal and zero-point expansion.", "The strongest bonds, judged by their lengths, form separate C₁₄H₈PO₃SCl₅ groups, and the shortest contact between those is H–H at 2.34 Å. Between atoms other than H it is O–Cl at 2.89 Å.", "The formation energy is relative to graphite, H₂ molecules, black P (measured enthalpies usually start from red P or else from white P, which lies higher), O₂ molecules, orthorhombic S₈ and Cl₂ molecules.", "No moments survive from a start with parallel spins.", "The band gap is indirect, from Γ to a point near k = (0.06, 0.12, −0.51). The least direct gap lies at a point near k = (0.02, 0.08, −0.45). Here k is in the reciprocal axes of the conventional cell."]}, "run_times": {"relaxation_and_ground_state": ["The learned potential PET-MAD, first guess at the structure, which DFT may not use (64 atoms): 60 s on 4 vCPUs (AMD EPYC).", "r²SCAN+rVV10 single point, 2 runs (64 atoms, spin-polarised): 15 s (12 k-points) and 23 s (18 k-points) on 16 vCPUs (AMD EPYC).", "r²SCAN+rVV10 relaxation, 5 runs (64 atoms): from 10 s (12 k-points, 2 steps) to 43 s (8 k-points, 7 steps) on 16 vCPUs, summing to 2.3 min.", "r²SCAN+rVV10 single point with band energies, 3 runs (64 atoms, 12 k-points): from 22 s (bands at 46 k-points) to 42 s (bands at 45 k-points) on 16 vCPUs, summing to 93 s.", "Together these used 76 vCPU-minutes."]}}